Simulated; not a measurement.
{"material": "amorphous Sb₁₉Ge₁₈Se₄₅Te₁₈", "nominal_atomic_percent": {"Ge": 18.0, "Sb": 19.0, "Se": 45.0, "Te": 18.0}, "how_its_cells_were_made": "A learned potential (a NEP) cooled 6 melts of about 100 atoms (starting temperature 1200 K) at 0.7 K/ps, under 0.3 GPa, and another, PET-MAD, annealed them. VASP, in r²SCAN+rVV10 without spin, then relaxed each glass's atoms and volume at 0 K. The melts were cooled under a load, which was chosen to bring six trial glasses near their measured densities. So fast a quench leaves more disorder than a real glass has, and the composition may really crystallise or unmix.", "cell": "Number 1 of 6. One cell's values scatter about the glass's.", "atoms_in_the_cell": {"Ge": 18, "Sb": 18, "Se": 44, "Te": 18}, "structure": {"method": "A learned potential's quench, last relaxed in r²SCAN+rVV10 by our DFT code.", "cubic_cell_side_angstrom": 14.645, "positions_angstrom": {"Ge": [[6.31, 5.57, 8.99], [10.22, 10.16, 9.06], [1.67, 11.44, 6.47], [0.26, 8.28, 11.15], [4.83, 11.04, 5.03], [3.28, 10.85, 3.08], [6.86, 2.77, 0.95], [13.54, 5.55, 4.77], [14.19, 8.53, 7.46], [12.59, 13.25, 0.0], [12.78, 9.64, 13.83], [0.61, 0.11, 12.73], [1.0, 3.7, 11.91], [13.91, 10.62, 8.97], [3.41, 0.99, 10.62], [7.78, 11.36, 3.01], [7.81, 5.17, 2.87], [10.18, 1.55, 8.11]], "Sb": [[3.77, 2.71, 7.07], [10.76, 11.51, 5.74], [13.15, 14.49, 5.64], [7.67, 8.17, 4.98], [3.91, 8.47, 10.07], [6.96, 1.42, 9.79], [5.08, 8.69, 6.25], [2.68, 0.04, 4.04], [0.43, 8.13, 2.39], [9.37, 7.36, 0.27], [10.75, 0.11, 2.81], [7.54, 11.34, 13.91], [12.99, 5.99, 13.55], [9.59, 6.88, 10.16], [3.48, 3.91, 3.38], [11.68, 4.79, 7.49], [11.23, 14.53, 11.53], [5.7, 0.32, 13.53]], "Se": [[11.58, 11.61, 13.21], [11.72, 8.43, 0.92], [11.82, 11.86, 9.28], [4.81, 2.3, 12.01], [2.6, 5.42, 12.19], [13.9, 3.94, 6.47], [9.91, 13.9, 5.17], [13.79, 0.0, 10.9], [2.93, 4.79, 5.83], [1.98, 9.29, 7.33], [0.29, 6.95, 9.24], [4.86, 0.04, 8.99], [9.84, 3.22, 6.51], [6.7, 12.5, 4.77], [12.53, 8.15, 11.9], [0.3, 13.34, 14.59], [4.88, 10.99, 14.04], [9.8, 6.43, 2.66], [7.93, 1.61, 13.86], [8.36, 0.03, 8.05], [1.16, 2.19, 13.73], [11.44, 6.41, 5.49], [11.25, 8.15, 8.43], [6.52, 5.81, 4.72], [9.86, 10.35, 3.6], [1.4, 7.31, 13.06], [0.21, 12.59, 7.92], [4.07, 6.25, 8.74], [0.67, 7.06, 4.89], [8.23, 2.83, 2.91], [2.59, 13.75, 11.78], [12.51, 1.66, 3.89], [0.35, 9.75, 14.47], [4.81, 1.7, 1.18], [8.15, 6.68, 7.98], [0.53, 10.6, 11.03], [12.45, 0.83, 7.98], [13.39, 4.34, 11.57], [6.41, 3.4, 7.93], [7.91, 12.96, 1.25], [12.21, 12.69, 2.26], [8.77, 10.94, 7.31], [11.52, 0.64, 14.02], [3.73, 12.62, 6.46]], "Te": [[5.82, 9.93, 8.63], [7.65, 13.16, 11.8], [1.07, 5.5, 1.43], [10.3, 2.48, 10.56], [8.85, 9.43, 11.15], [3.89, 12.53, 1.14], [6.95, 5.54, 11.55], [13.2, 4.79, 2.27], [10.31, 5.13, 13.45], [6.44, 5.37, 0.67], [6.57, 9.14, 2.46], [1.23, 0.67, 6.36], [1.6, 2.58, 9.62], [4.99, 1.68, 4.68], [5.48, 7.72, 12.38], [0.85, 11.46, 3.95], [1.33, 2.25, 2.84], [3.22, 8.4, 2.26]]}}, "density": {"method": "The volume that VASP's r²SCAN+rVV10 gave after the learned potential's quench.", "known_error": "It was about 4% under the measured density in 32 chalcogenide glasses and films.", "g_per_cm3": 4.9}, "thermal_conductivity": {"method": "Calculated by the harmonic theory of Allen and Feldman, in r²SCAN+rVV10 without spin, by our plane-wave PAW DFT code. That relaxed the cell's atoms again at its volume, to 0.003 eV/Å, and found its force constants by perturbation theory, at 300 eV and Γ. They were interpolated to 4×4×4 wavevectors, with the long-ranged forces of the Born charges. A mode's diffusivity sums its couplings to the others by the heat flux, and we gave that sum's delta function a Gaussian's standard deviation of 0.34 meV, which is four spacings of the lower half of the modes. The modes have Bose–Einstein statistics, and the structure is frozen at every temperature. Anharmonicity, the long free paths of sound waves, any electrons' heat and a film's interfaces are left out.", "known_error": "It usually reads low, and it failed its check on changes. For about 35 chalcogenide glasses and films at room temperature, it gave a median of about 0.75 of the measured value, and 0.6 to 1.15 for eight in ten. Most bulk selenides read about 0.7, as did Ge₂Sb₂Te₅, the best-measured film, while one laboratory's films and two Te-rich glasses mostly read high. It followed the changes among bulk Ge–Ga–Se glasses, but among like tellurides it did worse than assuming none. Other temperatures are unchecked, and many such glasses soften or crystallise below 600 K.", "at_300_k_w_per_m_k": 0.136, "along_x_y_and_z_at_300_k_w_per_m_k": [0.139, 0.13, 0.139], "by_temperature_w_per_m_k": {"100 K": 0.125, "150 K": 0.131, "200 K": 0.134, "250 K": 0.135, "300 K": 0.136, "400 K": 0.137, "500 K": 0.137, "600 K": 0.137}}, "dielectric_response": {"method": "Perturbation theory in r²SCAN+rVV10 by our DFT code, on one shifted k-point, with the ions' part from the harmonic modes at Γ. One soft mode can dominate that part in a cell.", "known_error": "These weren't checked against measurements, and defect levels in a quenched cell's gap can inflate them. In 99 chalcogenide cells the electronic constant was a median 6% above that of a method in VASP, and the static one 9%. In this cell, the program warned that the k-points may be too few for this response.", "electronic_dielectric_constant": 9.31, "static_dielectric_constant": 20.1, "mean_born_charges_e": {"Ge": 2.36, "Sb": 2.76, "Se": -1.58, "Te": -1.25}}, "run_times": ["r²SCAN+rVV10 relaxation, perturbation theory with a field and Allen–Feldman sums in our DFT code (98 atoms): 1,123 s on 16 vCPUs (AMD EPYC)."]}